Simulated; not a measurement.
{"formula": "LaCuOSe", "space_group": "P4/nmm", "property": "point defect", "of": {"defect": "Cu vacancy"}, "method": {"name": "DD-RSH-CAM supercell at one k-point, with the atoms held where r²SCAN left them after a search in PBEsol, and corrected for its size", "program": "VASP 6.6.1, with our DFT code for the band gap and the permittivities, and pydefect 0.10.1 for the correction", "known_error": "This sort of defect wasn't checked systematically, but donors' levels deeper than 0.1 eV were 0.4 eV from measured ones on average, and anion vacancies' 0.2 eV."}, "notes": ["Charges from +1 to −1 were calculated, in a supercell of 64 atoms whose images lie 11.5 Å apart. There, at one mean-value k-point, away from Γ, VASP relaxed seven defect structures with PBEsol, and then, with r²SCAN, the best at each charge that the defect held. A relaxation stops, often at its first step in the second functional, once it is predicted to gain under 4 meV more in the first or 8 meV in the second, and that gain is counted. One that runs out of steps may have up to 50 meV left. The size correction (after Kumagai and Oba) uses a static permittivity of 17 to 21 by axis.", "A shallow level's depth isn't the hybrid's own, since the model takes its mass and permittivity from the study in r²SCAN.", "The remaining notes are on the crystal's structure and ground state.", "r²SCAN puts Cu's and Ag's filled d levels too high, so such a compound's gap is typically 0.6 to 1.1 eV too narrow, and can close."], "caution": "Some of these results are doubtful; see the notes after them.", "structure": {"origin_choice": 2, "cell": {"a": 4.057, "c": 8.815}, "sites": [["La", "2c", 0.25, 0.25, 0.3596], ["Cu", "2a", 0.75, 0.25, 0], ["O", "2b", 0.75, 0.25, 0.5], ["Se", "2c", 0.25, 0.25, 0.8331]], "relaxed_in": "r²SCAN", "starting_structure": "a measured one from the Crystallography Open Database"}, "values": {"host_band_gap_eV": 3.29, "stable_charges": [0, -1], "transition_levels": [{"charges": "0/-1", "above_valence_band_eV": 0.04, "below_conduction_band_eV": 3.26, "kind": "shallow acceptor"}]}, "ground_state": {"method": "r²SCAN", "program": "our DFT code", "energy_above_hull_meV_per_atom": 0, "magnetic_order": "none"}, "notes_on_the_results": {"notes": ["VASP then ran DD-RSH-CAM on two of the defect's structures and on the perfect cell, with the atoms held. Those are the states that were stable in r²SCAN or might become so, and the hybrid hasn't tested any other charge. The valence-band top is the perfect cell's highest level, moved by r²SCAN's step from its k-point to the true top, and the gap of 3.3 eV is DD-RSH-CAM's by our DFT code. DD-RSH-CAM's share of exact exchange falls from 100% at short range to 14% at long range, which is the inverse of the crystal's electronic permittivity, and is half way between at 0.4 Å. In our tests DD-RSH-CAM gives Cu₂O its measured gap, but makes those of CuCl, CuBr and CuI 0.5 to 0.8 eV too wide.", "As the Fermi level rises through the gap, the defect's charge goes from 0 to −1. (0/−1) is shallow: no deeper state of its hole was found, and a hydrogen-like model with a calculated band mass of 1 free-electron masses binds it by roughly 0.036 eV. No positive state was found to be stable in the gap.", "Counting from the valence-band top, the study from r²SCAN's energies, in HSE06's gap of 2.7 eV, has (0/−1) shallow, about 0.036 eV from the valence-band top by a hydrogen-like model.", "At a charge of −1, its 4 nearest Se (at first 2.51 Å away) move about 0.05 Å outwards, and its 4 nearest Cu (at first 2.87 Å away) move by under 0.05 Å on average.", "In DD-RSH-CAM some of the charge is in a band at a charge of 0, so that state is left out.", "Much of the conduction-band bottom lies on La, whose 4f levels r²SCAN misplaces, so the defect's levels are less sure than usual.", "These further numbers aren't settled. A state at a charge of 0 isn't counted, since some of the charge is in a band. If it is counted, then by DD-RSH-CAM's own states, at 0 and −1, (0/−1) lies 0.29 eV above the valence-band top. The energy of so spread a hole depends on the cell. At its one k-point, the perfect crystal's highest filled level lies 0.11 eV below the valence-band top, and the hole gains up to 0.24 eV by exchange with itself."]}, "run_times": {"this_property": ["Our DFT code, r²SCAN DFPT permittivity and Born charges with their ground state (8 atoms, 100 k-points, further k-points of its own for the field's response): 57 s on 4 vCPUs (AMD EPYC).", "Our DFT code, RPA@r²SCAN dielectric matrix at one q-point with its ground state (8 atoms, 4 k-points, 1,302 empty bands, 150 eV screening cutoff): 12 s on 16 vCPUs (AMD EPYC).", "Our DFT code, DD-RSH-CAM single point (8 atoms, 64 k-points): 15 s on 16 vCPUs (AMD EPYC).", "Our DFT code, DD-RSH-CAM's screened stand-in single point with band energies (8 atoms, 64 k-points, bands at 2 k-points): 26 s on 16 vCPUs (AMD EPYC).", "Our DFT code, r²SCAN single point (8 atoms, 64 k-points): 8 s on 4 vCPUs (AMD EPYC).", "Our DFT code, HSE06 single point with band energies (8 atoms, 64 k-points, bands at 2 k-points): 39 s on 16 vCPUs (AMD EPYC).", "Our DFT code, r²SCAN single point with band energies (8 atoms, 128 k-points, bands at 4 k-points): 8 s on 4 vCPUs (AMD EPYC).", "Our DFT code, r²SCAN DFPT Γ-point phonons, permittivity and Born charges with their ground state (8 atoms, 100 k-points, further k-points of its own for the field's response): 32 s on 16 vCPUs (AMD EPYC).", "pydefect, finite-size charge corrections, 8 runs: 2 to 3 s each on 4 vCPUs, summing to 18 s.", "Its runs, timed or not, include those on the perfect crystal, and the semilocal search for the defect's structures."]}}